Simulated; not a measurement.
{"formula": "Ti5Si2Bi2", "space_group": "Cmce", "property": "Bader charges", "method": {"name": "r²SCAN, with Bader's analysis of the density", "program": "our DFT code", "known_error": "In our tests on over 100 crystals, our DFT code's and VASP's mean charges of an element differed by 0.01 e in the median, and by about 0.3 e at most, in perchlorates, where our DFT code's match a calculation with all the electrons."}, "notes": ["Sites are numbered by element in the order of the structure's list, and are given only where an element's atoms differ by 0.05 e or more.", "A Bader charge is not an oxidation state: in a salt it's usually smaller, and in an alloy it also counts how the atoms share the space.", "Our own script averages the atoms' charges, and gives any maximum of the density on a bond between two like atoms of a non-metal or metalloid to those atoms.", "Electrons between the atoms, as in an electride, count as an atom's unless the density has a maximum there.", "The values leave out spin–orbit coupling."], "values": {"mean_charges_e": {"Ti": 1.18, "Si": -1.73, "Bi": -1.21}, "charges_of_unlike_sites_e": {"Ti1": 1.1, "Ti2": 1.2}, "mean_basin_volumes_Å3": {"Ti": 11.7, "Si": 21.4, "Bi": 31.6}}, "structure": {"cell": {"a": 13.807, "b": 6.927, "c": 6.876}, "sites": [["Ti", "4a", 0, 0, 0], ["Ti", "16g", 0.1144, 0.1644, 0.3295], ["Si", "8f", 0, 0.1265, 0.6248], ["Bi", "8d", 0.2116, 0, 0]], "relaxed_in": "r²SCAN", "starting_structure": "a calculated one from the Alexandria database"}, "ground_state": {"method": "r²SCAN", "program": "our DFT code", "energy_above_hull_meV_per_atom": 38, "magnetic_order": "none"}, "run_times": {"this_property": ["Our DFT code, r²SCAN single point with Bader charges (18 atoms, 300 k-points): 35 s on 16 vCPUs (Intel Xeon)."]}}